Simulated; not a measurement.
{"formula": "K4HfO4", "space_group": "P-1", "property": "spin–orbit splittings at the band edges", "method": {"name": "r²SCAN with spin–orbit coupling", "program": "dft", "known_error": "In our tests on 11 semiconductors with no atom heavier than tellurium, r²SCAN's split-off energies were typically 5% under the measured ones (in Carrier and Wei, arXiv:cond-mat/0403409), while its gaps are usually too narrow, and its spin splittings have had only one test against measurement (Sakano et al., arXiv:1205.3005)."}, "notes": ["The bands, and so the gap, were made self-consistent with spin–orbit coupling, with no atom moved.", "The crystal has an inversion, which with time reversal keeps every level twofold, so no band's spins are split.", "Coordinates of k are in the reciprocal axes of the conventional cell.", "The remaining notes are on the crystal's structure and ground state.", "The gap in r²SCAN is typically 20 to 30% too narrow, by our tests."], "structure": {"cell": {"a": 6.534, "b": 6.528, "c": 9.774, "alpha": 71.92, "beta": 80.25, "gamma": 67.09}, "sites": [["K", "2i", 0.2245, 0.4582, 0.114], ["K", "2i", 0.2391, 0.2603, 0.523], ["K", "2i", 0.2656, 0.9059, 0.329], ["K", "2i", 0.2724, 0.0145, 0.941], ["Hf", "2i", 0.2791, 0.6548, 0.7449], ["O", "2i", 0.0371, 0.7924, 0.8746], ["O", "2i", 0.145, 0.6565, 0.5799], ["O", "2i", 0.4584, 0.3443, 0.8557], ["O", "2i", 0.466, 0.8439, 0.6933]], "relaxed_in": "r²SCAN", "starting_structure": "a calculated one from the Materials Project"}, "values": {"r²SCAN_gap_without_the_coupling_eV": 3.44, "r²SCAN_gap_with_the_coupling_eV": 3.44, "valence_top_at": "zone-boundary point k = (0.5, 0.5, 0)", "conduction_bottom_at": "Γ", "valence_spin_splitting_meV": 0, "valence_spin_splitting_coefficient_α_eV_Å": 0, "conduction_spin_splitting_meV": 0, "conduction_spin_splitting_coefficient_α_eV_Å": 0}, "ground_state": {"method": "r²SCAN", "program": "dft", "energy_above_hull_meV_per_atom": 0, "magnetic_order": "none"}, "notes_on_the_results": {"notes": ["Without the coupling, neither edge is a threefold level that lies clear of the other bands, so no split-off energy is given."]}, "run_times": {"this_property": ["r²SCAN+SOC single point with band energies (18 atoms, 32 k-points, with a search for the band edges over many further k-points): 20 s on 16 vCPUs (AMD EPYC)."]}}